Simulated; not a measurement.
{"series": "Knocking atoms off Ge(100)-(2×1), with one H on each dimer atom, along the normal", "what_changes": "the kicked atoms", "about": "These values are gathered from the members' own records, and the series may have further members that aren't given here. A pair of members is compared in the methods that have both. The methods disagree on it if two put it in opposite orders, each by more than any stated margin, and it's otherwise too close to tell if one is within that margin. Signs are counted likewise. A percentage is null where the mean size is within the margin. Agreement between methods doesn't show that they're right.", "quantities": [{"quantity": "the least kick that takes it off, in eV", "methods_and_checks": ["Molecular dynamics in r²SCAN in VASP, on few k-points, with each threshold found to within 3%. Where surfaces are compared, each has one site, chosen for its few bonds to the host, and beside a foreign atom if any is. It needn't be the easiest site. A group's atoms all get the same velocity, and the threshold for a recoil of just one of them could be quite different. A sample was searched again in other functionals. Three thresholds in r²SCAN were checked against electron-beam damage. A threshold's largest part is the energy to free an atom, which was checked by 24 elements' cohesive energies, without zero-point or spin–orbit terms. In r²SCAN those are a mean of 0.36 eV (6%) off, and the differences between elements 0.51 eV (25%), of which 94% have the right sign. The three thresholds meet the marks that were set beforehand, but those differences miss theirs, of 20%, so a comparison between elemental solids is rough."], "members": [{"member": "Ge from atom 40, with 4 bonds to Ge", "note": "It probably has to squeeze past another atom.", "r²SCAN": 10.7}, {"member": "GeH from atom 48, with 3 bonds to Ge", "note": "After a weaker kick it comes back while moving fast sideways, and might then bounce off.", "r²SCAN": 7.81, "PBEsol": 7.31, "RPBE": 6.03}, {"member": "H from atom 72, with 1 bond to Ge", "r²SCAN": 3.22}]}, {"quantity": "the frozen removal energy, in eV", "methods_and_checks": ["In VASP, on few k-points. The energy to take the kicked atoms far away with every atom frozen, theirs and the slab's, as single points on the r²SCAN structure. The slab and the free atoms are each neutral, and each the lowest that a few starting spins led to. The other methods start from r²SCAN's electronic states, and only rVV10 has long-range dispersion. Nothing relaxes, so it's more than a desorption energy. It can't be measured."], "members": [{"member": "Ge from atom 40, with 4 bonds to Ge", "r²SCAN": 7.62, "r²SCAN+rVV10": 7.79, "PBEsol": 7.64, "RPBE": 6.47, "HSE06": 7.74}, {"member": "GeH from atom 48, with 3 bonds to Ge", "r²SCAN": 5.84, "r²SCAN+rVV10": 6.01, "PBEsol": 5.84, "RPBE": 4.89, "HSE06": 5.93}, {"member": "H from atom 72, with 1 bond to Ge", "r²SCAN": 3.16, "r²SCAN+rVV10": 3.17, "PBEsol": 3.15, "RPBE": 2.95, "HSE06": 3.14}], "agreement": {"margin": 0.1, "all methods": {"on_each_member's_sign": {"agree": 3, "disagree": 0}, "on_each_pair's_order": {"agree": 3, "disagree": 0}}, "r²SCAN+rVV10 against r²SCAN": {"on_each_member's_sign": {"agree": 3, "disagree": 0}, "on_each_pair's_order": {"agree": 3, "disagree": 0}, "mean_difference": 0.117, "mean_absolute_difference_as_percent_of_the_mean_size": 2.1, "mean_absolute_difference_in_changes_between_members_as_percent_of_their_mean_size": 3.6}, "PBEsol against r²SCAN": {"on_each_member's_sign": {"agree": 3, "disagree": 0}, "on_each_pair's_order": {"agree": 3, "disagree": 0}, "mean_difference": 0.00333, "mean_absolute_difference_as_percent_of_the_mean_size": 0.2, "mean_absolute_difference_in_changes_between_members_as_percent_of_their_mean_size": 0.7}, "RPBE against r²SCAN": {"on_each_member's_sign": {"agree": 3, "disagree": 0}, "on_each_pair's_order": {"agree": 3, "disagree": 0}, "mean_difference": -0.77, "mean_absolute_difference_as_percent_of_the_mean_size": 13.9, "mean_absolute_difference_in_changes_between_members_as_percent_of_their_mean_size": 21.1}, "HSE06 against r²SCAN": {"on_each_member's_sign": {"agree": 3, "disagree": 0}, "on_each_pair's_order": {"agree": 3, "disagree": 0}, "mean_difference": 0.0633, "mean_absolute_difference_as_percent_of_the_mean_size": 1.4, "mean_absolute_difference_in_changes_between_members_as_percent_of_their_mean_size": 3.1}}}]}